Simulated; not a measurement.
{"material": "amorphous SiO₂/largely crystalline HfO₂ with an oxide layer of 75% La and 25% Tc", "family": "dipole layers between amorphous silica and largely crystalline hafnia", "design": {"dopant": "La", "codopant": "Tc", "share": 25}, "added_cations_1e14_per_cm2": {"La": 5.44, "Tc": 1.81}, "method": "Learned potentials made this structure. NEP89 quenched the two films, and PET-MAD relaxed them, and then, with every mass set to 25 u, melted the middle of the stack at 5000 K, held it at 3200 K for 4.5 ps, cooled it to 1400 K in 9 ps and then to 100 K, and relaxed it. r²SCAN at 500 eV (PAW, Γ point, dipole correction) then relaxed it for up to 12 steps, towards 0.12 eV/Å. Atoms tagged 0 stayed where the potentials put them, and those tagged 2 moved as one body. The undoped stacks' and crystalline oxides' values were calculated beforehand in the DFT code, with the same PAW files. A threshold shift is the vacuum step of a blank, which is the same stack with a layer of HfO₂, less this stack's. In trials with Tc alone, no chain of bonds joined the silica to the hafnia in 8 of 11 cells. The shift of such a cell is that of two separate faces with the oxide between them, and not of a bonded gate stack.", "check_against_measurements": "This method missed its check: for six elements, differences between mean shifts were 0.32 V off, where 0.25 was allowed and predicting no change gives 0.44. That supports a large change's direction, and not its size. The other quantities are unchecked. No measured shift was compared for Tc.", "limits": "There is no silicon channel, gate metal or fixed charge, and the layer was put at the interface by hand. The potentials have no explicit long-range electrostatics. PET-MAD's energies favour large dipoles more than r²SCAN's do, so it probably exaggerates differences between layers. The slab's free faces can set its gap. The melt's height is fixed by an assumed volume for each oxide, which the added thickness mostly repeats.", "note": "This is one small glass. Its step scatters from glass to glass by 0.6 to 1.2 V, depending on the layer, so only the mean of many is a prediction. A state's shares are as the DFT code divides it among the atoms, and another division would give other shares.", "zero_of_the_shifts": "The blank only adds HfO₂ to HfO₂, which should shift nothing, yet its vacuum step lies 0.26 ± 0.05 V from that of the stack with no layer, for an unknown cause. So the zero of these shifts is unsure by about that much, and those from the blank were mostly more negative than the measured ones.", "threshold_shift_of_all_cells_V": {"mean": -0.511, "standard_error": 0.071, "cells": 113, "mean_from_the_stack_with_no_layer": -0.247}, "left_out_of_the_mean_because": "the gap was under 0.2 eV", "r2SCAN": {"vacuum_step_hafnia_less_silica_eV": -2.487, "slab_gap_eV": 0.016, "highest_filled_state_shares": {"O": 0.94, "Si": 0.04, "Hf": 0.0, "Tc": 0.01, "La": 0.0}, "lowest_empty_state_shares": {"O": 0.47, "Si": 0.0, "Hf": 0.02, "Tc": 0.5, "La": 0.01}, "threshold_shift_V": 1.099, "largest_force_left_eV_per_angstrom": 1.01, "dopants": {"La": {"effective_coordination_number": 4.93, "oxygen_bond_angstrom": 2.408, "share_of_its_oxygens_on_Si": 0.48, "share_of_its_oxygens_on_Hf": 0.38}, "Tc": {"effective_coordination_number": 3.95, "oxygen_bond_angstrom": 1.731, "share_of_its_oxygens_on_Si": 0.0, "share_of_its_oxygens_on_Hf": 0.38}}, "Si_O_Si_bridges": 40, "oxygens_on_one_Si": 16, "O_O_bonds": 0}, "structure_from_the_learned_potentials": {"cell_angstrom": [10.5, 10.5, 30.0], "elements": "O O O Si O O Si Si O O O O O O Si O O Si Si O O O Si O O Si Si Si Si O O O Si Si O O O O O O O O O Si O Si O O O O O O Si Si Si O Si O Si O Si O O Si O Si Si O O O O O O O Hf O O O Hf O O O Hf O O O O Hf Hf Hf O Hf Hf Hf O Hf Hf O Hf O Hf Hf O O O Hf Hf O O O O O Hf O O O Hf O O O Hf Hf O Hf O Hf Hf O O O O O O O O O Hf O O O O O O O O O O O Tc O La O O O La La O O O O La Tc O La O O O La", "tags": "001010111011001110000110000011110101011110001100110011000111111100001100212122211211121222112121112111212212211112122212222121111112221122221212111111111111111111111111", "positions_angstrom": [[1.993, 1.491, 8.71], [4.124, 2.274, 7.313], [3.629, 6.741, 12.043], [9.264, 4.665, 5.789], [8.74, 9.392, 10.108], [5.684, 2.677, 5.282], [4.829, 8.651, 8.786], [4.101, 3.457, 11.063], [6.283, 8.738, 9.517], [8.797, 4.752, 7.344], [6.167, 6.972, 14.098], [0.921, 5.83, 9.652], [2.145, 7.383, 7.773], [10.11, 0.345, 8.466], [6.725, 5.154, 10.814], [9.478, 6.544, 11.285], [3.457, 3.498, 9.583], [0.971, 0.713, 7.703], [4.201, 2.12, 5.708], [4.209, 0.537, 5.345], [8.827, 8.846, 5.799], [0.893, 2.658, 14.1], [7.354, 9.917, 9.352], [0.707, 1.694, 6.42], [6.186, 9.282, 5.778], [2.077, 8.446, 6.541], [9.853, 7.606, 6.108], [4.667, 9.713, 6.166], [4.594, 3.06, 17.405], [3.779, 8.724, 10.074], [7.825, 4.262, 11.603], [6.943, 4.881, 9.198], [0.854, 7.152, 8.738], [8.944, 3.197, 11.063], [7.365, 2.613, 7.413], [5.327, 4.451, 11.188], [4.688, 10.034, 7.755], [7.749, 8.757, 12.823], [10.406, 3.934, 11.284], [0.639, 8.476, 9.713], [1.846, 1.898, 20.426], [10.065, 7.369, 7.735], [2.804, 2.816, 5.134], [7.881, 3.848, 8.33], [4.406, 1.94, 11.488], [4.642, 1.317, 15.18], [1.689, 9.894, 7.145], [1.978, 3.761, 7.411], [8.798, 3.093, 9.446], [6.659, 6.641, 11.447], [3.549, 8.567, 5.865], [7.71, 10.076, 7.802], [3.763, 8.341, 11.666], [0.187, 5.526, 11.102], [2.926, 2.761, 8.28], [8.186, 3.61, 5.116], [1.425, 3.113, 6.026], [4.8, 7.287, 7.989], [2.711, 5.588, 12.711], [5.981, 2.234, 14.779], [6.488, 7.718, 12.682], [8.115, 0.884, 16.948], [8.573, 1.681, 14.489], [10.253, 9.875, 9.765], [9.304, 6.249, 5.372], [7.235, 2.443, 5.79], [7.643, 9.903, 6.191], [7.726, 0.898, 5.5], [6.802, 0.691, 10.136], [2.969, 4.093, 12.081], [0.268, 4.088, 5.456], [0.856, 7.983, 5.557], [8.312, 4.847, 24.832], [9.277, 8.264, 21.229], [1.767, 3.094, 24.456], [1.361, 7.164, 20.034], [8.309, 1.348, 24.827], [0.296, 10.095, 23.07], [9.682, 8.344, 23.357], [3.567, 9.799, 19.035], [6.094, 8.37, 17.515], [0.294, 3.096, 23.068], [4.997, 8.43, 19.36], [2.795, 5.427, 14.326], [9.501, 4.741, 21.234], [3.019, 10.102, 22.872], [0.273, 8.47, 17.416], [1.768, 10.095, 24.458], [1.768, 6.594, 24.451], [7.019, 6.595, 24.459], [2.563, 9.177, 12.324], [3.544, 3.113, 20.734], [4.434, 8.347, 23.354], [2.724, 10.402, 20.656], [3.062, 8.347, 24.824], [7.599, 9.905, 20.763], [7.996, 6.4, 20.759], [6.696, 8.006, 20.582], [7.015, 3.094, 24.456], [2.013, 4.601, 20.813], [7.834, 3.03, 20.815], [0.472, 3.453, 20.546], [0.619, 1.346, 24.884], [0.558, 7.926, 14.68], [3.062, 4.844, 24.822], [9.682, 1.345, 23.356], [9.261, 4.655, 17.77], [5.871, 8.349, 24.884], [5.544, 3.094, 23.066], [7.041, 1.302, 21.066], [4.195, 1.278, 21.264], [7.488, 4.704, 16.664], [6.484, 10.375, 17.467], [3.021, 6.597, 22.868], [0.876, 9.982, 19.89], [5.546, 6.597, 23.07], [4.429, 1.344, 23.356], [0.621, 4.848, 24.882], [6.017, 2.278, 17.498], [8.27, 10.095, 22.873], [7.017, 10.095, 24.456], [9.68, 4.846, 23.357], [8.312, 8.345, 24.83], [7.518, 2.701, 16.116], [0.621, 8.342, 24.882], [3.063, 6.411, 20.712], [10.388, 8.295, 19.542], [0.442, 3.705, 18.588], [5.226, 0.025, 15.962], [3.702, 2.154, 16.307], [4.387, 4.864, 21.305], [8.269, 6.595, 22.874], [0.296, 6.594, 23.062], [5.87, 4.845, 24.881], [1.18, 5.997, 12.329], [6.101, 10.251, 19.38], [4.433, 4.845, 23.352], [5.868, 1.344, 24.882], [3.015, 3.091, 22.869], [3.061, 1.347, 24.832], [9.658, 1.873, 21.004], [8.266, 3.099, 22.872], [4.163, 6.665, 19.072], [5.548, 10.096, 23.063], [2.745, 7.403, 16.439], [0.365, 0.034, 11.079], [0.401, 5.789, 16.597], [9.592, 3.195, 16.287], [10.288, 1.468, 14.777], [5.237, 8.758, 12.299], [2.065, 4.016, 15.854], [0.156, 0.119, 13.771], [8.707, 1.85, 11.868], [8.761, 9.822, 19.157], [9.99, 8.437, 12.327], [10.001, 1.159, 18.487], [0.512, 0.921, 16.262], [3.695, 1.003, 13.963], [4.409, 4.504, 16.678], [3.917, 8.37, 21.2], [5.602, 6.458, 16.153], [1.058, 7.431, 16.234], [3.871, 3.108, 18.809], [6.641, 0.923, 12.276], [9.048, 6.419, 18.984], [6.917, 4.813, 20.627], [8.448, 3.158, 18.87], [2.284, 0.914, 12.157]]}, "structure_after_r2SCAN": {"cell_angstrom": [10.5, 10.5, 30.0], "elements": "O O O Si O O Si Si O O O O O O Si O O Si Si O O O Si O O Si Si Si Si O O O Si Si O O O O O O O O O Si O Si O O O O O O Si Si Si O Si O Si O Si O O Si O Si Si O O O O O O O Hf O O O Hf O O O Hf O O O O Hf Hf Hf O Hf Hf Hf O Hf Hf O Hf O Hf Hf O O O Hf Hf O O O O O Hf O O O Hf O O O Hf Hf O Hf O Hf Hf O O O O O O O O O Hf O O O O O O O O O O O Tc O La O O O La La O O O O La Tc O La O O O La", "tags": "001010111011001110000110000011110101011110001100110011000111111100001100212122211211121222112121112111212212211112122212222121111112221122221212111111111111111111111111", "positions_angstrom": [[1.993, 1.491, 8.71], [4.124, 2.274, 7.313], [3.625, 6.683, 12.032], [9.264, 4.665, 5.789], [8.73, 9.364, 10.074], [5.684, 2.677, 5.282], [4.8, 8.701, 8.816], [4.116, 3.473, 11.091], [6.254, 8.773, 9.533], [8.797, 4.752, 7.344], [6.287, 7.0, 13.983], [0.929, 5.857, 9.686], [2.145, 7.383, 7.773], [10.11, 0.345, 8.466], [6.717, 5.205, 10.764], [9.498, 6.572, 11.324], [3.399, 3.455, 9.637], [0.971, 0.713, 7.703], [4.201, 2.12, 5.708], [4.209, 0.537, 5.345], [8.827, 8.846, 5.799], [0.694, 2.993, 14.334], [7.353, 9.926, 9.342], [0.707, 1.694, 6.42], [6.186, 9.282, 5.778], [2.077, 8.446, 6.541], [9.853, 7.606, 6.108], [4.667, 9.713, 6.166], [4.415, 3.015, 17.367], [3.737, 8.801, 10.104], [7.818, 4.352, 11.592], [6.945, 4.908, 9.163], [0.854, 7.152, 8.738], [8.921, 3.261, 11.077], [7.365, 2.613, 7.413], [5.319, 4.499, 11.125], [4.688, 10.034, 7.755], [7.684, 8.893, 12.688], [10.394, 3.968, 11.293], [0.641, 8.482, 9.703], [1.244, 1.796, 20.027], [10.065, 7.369, 7.735], [2.804, 2.816, 5.134], [7.881, 3.848, 8.33], [4.485, 1.967, 11.523], [4.48, 1.236, 15.115], [1.689, 9.894, 7.145], [1.978, 3.761, 7.411], [8.778, 3.109, 9.467], [6.634, 6.712, 11.347], [3.549, 8.567, 5.865], [7.71, 10.076, 7.802], [3.702, 8.276, 11.668], [0.204, 5.55, 11.135], [2.926, 2.761, 8.28], [8.186, 3.61, 5.116], [1.425, 3.113, 6.026], [4.757, 7.302, 8.073], [2.714, 5.563, 12.79], [5.826, 2.131, 14.662], [6.486, 7.785, 12.574], [7.861, 0.788, 16.902], [8.52, 1.486, 14.47], [10.232, 9.86, 9.734], [9.304, 6.249, 5.372], [7.235, 2.443, 5.79], [7.643, 9.903, 6.191], [7.726, 0.898, 5.5], [6.833, 0.713, 10.122], [3.026, 4.08, 12.169], [0.268, 4.088, 5.456], [0.856, 7.983, 5.557], [7.726, 4.711, 24.668], [8.677, 8.141, 21.073], [1.182, 2.958, 24.292], [0.785, 6.979, 19.847], [7.724, 1.212, 24.664], [-0.29, 9.959, 22.907], [9.097, 8.208, 23.193], [2.96, 9.625, 18.849], [5.709, 8.078, 17.412], [-0.292, 2.96, 22.905], [4.403, 8.263, 19.144], [2.826, 5.485, 14.413], [8.939, 4.653, 21.106], [2.433, 9.966, 22.709], [-0.288, 8.637, 17.366], [1.182, 9.959, 24.294], [1.183, 6.458, 24.288], [6.433, 6.458, 24.296], [2.452, 9.052, 12.313], [2.91, 2.98, 20.55], [3.849, 8.211, 23.191], [2.183, 10.241, 20.488], [2.477, 8.211, 24.66], [7.013, 9.735, 20.632], [7.424, 6.234, 20.592], [6.1, 7.845, 20.423], [6.429, 2.958, 24.293], [1.399, 4.461, 20.709], [7.354, 2.877, 20.646], [-0.143, 3.389, 20.202], [0.034, 1.21, 24.72], [0.088, 8.15, 14.636], [2.477, 4.708, 24.659], [9.096, 1.209, 23.193], [9.018, 4.666, 17.558], [5.285, 8.213, 24.721], [4.958, 2.958, 22.903], [6.516, 1.159, 20.82], [3.572, 1.15, 21.101], [7.246, 4.632, 16.492], [6.354, 10.004, 17.425], [2.435, 6.46, 22.705], [0.296, 9.784, 19.872], [4.961, 6.461, 22.906], [3.844, 1.208, 23.193], [0.036, 4.712, 24.718], [5.89, 2.415, 17.518], [7.684, 9.959, 22.71], [6.432, 9.959, 24.293], [9.094, 4.709, 23.193], [7.727, 8.209, 24.666], [7.303, 2.556, 16.022], [0.036, 8.206, 24.719], [2.483, 6.253, 20.569], [9.811, 8.088, 19.418], [0.327, 3.991, 18.293], [5.116, 0.01, 15.972], [3.583, 2.158, 16.198], [3.798, 4.715, 21.136], [7.683, 6.459, 22.71], [-0.289, 6.458, 22.899], [5.284, 4.709, 24.718], [1.185, 5.964, 12.388], [5.546, 10.074, 19.162], [3.848, 4.709, 23.189], [5.283, 1.208, 24.719], [2.43, 2.955, 22.706], [2.475, 1.211, 24.668], [9.146, 1.73, 20.91], [7.68, 2.963, 22.709], [3.542, 6.515, 18.919], [4.963, 9.96, 22.9], [2.224, 7.584, 16.476], [0.332, 0.038, 11.046], [-0.069, 5.946, 16.412], [9.304, 3.123, 16.216], [10.249, 1.595, 14.714], [5.153, 8.749, 12.301], [1.907, 4.237, 16.131], [0.323, 0.415, 13.63], [8.715, 1.939, 11.931], [8.138, 9.652, 18.963], [9.998, 8.497, 12.269], [9.717, 0.872, 18.368], [0.341, 0.937, 16.198], [3.539, 0.839, 13.921], [4.204, 4.499, 16.731], [3.354, 8.247, 21.019], [5.582, 6.221, 15.909], [0.565, 7.619, 16.182], [3.551, 2.983, 18.683], [6.732, 0.837, 12.282], [8.536, 6.367, 18.851], [6.4, 4.629, 20.344], [8.517, 3.16, 18.921], [2.386, 0.791, 11.954]]}, "run_times": ["melt and quench of 2 cells with the learned potential PET-MAD, 64 runs (168 atoms): 2,134 to 11,784 s each on 4 vCPUs (AMD EPYC, Intel Xeon).", "r²SCAN relaxation, 128 runs (168 atoms): 155 to 1,141 s each on 16 vCPUs (AMD EPYC, Intel Xeon).", "HSE06 single point, 4 runs (168 atoms): 984 to 2,833 s each on 16 vCPUs (AMD EPYC, Intel Xeon)."]}